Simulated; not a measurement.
{"formula": "SrNiCu3", "space_group": "Cmcm", "property": "orbital make-up of the electronic states", "method": {"name": "r²SCAN, with Löwdin's projections of the states", "program": "our DFT code", "known_error": "In our tests on 61 crystals, our DFT code and VASP agreed within 0.05 eV on a centre and 1 point on a share nine times in ten, but another choice of orbitals often changes a share by 10 to 60% of itself, and typically moves a centre by 0.1 eV, or by 0.3 for an early metal's d and 0.7 for a metal's p."}, "notes": ["Our DFT code projects the states on free atoms' orbitals, made orthogonal by Löwdin's method, and our own script averages over energy, so counts and shares are approximate.", "A shell's centre is the mean energy of the middle 80% of its filled states, over all its element's atoms, and its marks are the means around their 10% and 90% points. Its count includes its share of the bonds, so a formally empty shell has one too.", "Energies are from the Fermi level, and states are counted down to −12 eV. A shell may have gaps between its marks, so its centre is a mean and needn't be a level. Weight in a distant band can pull a mark far out, and the centre too.", "Densities of states are of both spins, and are converged to about 5%, except beside narrow peaks and in dips. Those at the Fermi level are averaged over about 0.1 eV, so beside a steep edge they take in its tail.", "The rest of the states lies in shells that aren't named, such as most elements' outer s, or in no orbital, as between the atoms. Most metals' empty p shells aren't projected on, so their neighbours' counts and shares take in part of that weight.", "The empty d shell of Sr is projected on for the shares, and not for the counts.", "The d shell of Sr is wide enough to take in part of the neighbours' states, so its weight at the Fermi level can be too high."], "values": {"filled_shells": {"Ni 3d": {"electrons_per_atom": 9.0, "centre_eV": -1.56, "lower_mark_eV": -3.4, "upper_mark_eV": -0.5}, "Cu 3d": {"electrons_per_atom": 9.8, "centre_eV": -2.99, "lower_mark_eV": -3.9, "upper_mark_eV": -1.9}}, "states_at_the_fermi_level_per_eV_per_atom": 0.44, "mean_states_per_eV_per_atom_in_ranges_from_the_fermi_level": {"−1.5 to 0 eV": 1.07, "−0.3 to 0 eV": 0.41, "0 to 0.3 eV": 0.52, "0 to 1.5 eV": 0.45}, "shares_at_the_fermi_level_percent": {"Ni 3d": 31, "Sr 4d": 19, "Cu 3d": 14, "the rest": 36}, "states_at_the_fermi_level_per_eV_per_atom_of_its_element": {"Sr 4d": 0.42, "Ni 3d": 0.68, "Cu 3d": 0.1}}, "structure": {"cell": {"a": 5.848, "b": 11.502, "c": 4.774}, "sites": [["Sr", "4c", 0, 0.3973, 0.25], ["Ni", "4a", 0, 0, 0], ["Cu", "4c", 0, 0.8091, 0.25], ["Cu", "8g", 0.204, 0.1559, 0.25]], "relaxed_in": "r²SCAN", "starting_structure": "a calculated one from the Alexandria database"}, "ground_state": {"method": "r²SCAN", "program": "our DFT code", "energy_above_hull_meV_per_atom": 97, "magnetic_order": "none"}, "notes_on_the_results": {"notes": ["Within 1.5 eV of the Fermi level the density of states, per eV and atom and averaged over about 0.1 eV, is highest (1.87) at −1.40 eV. Within 1.5 eV of the Fermi level it is lowest (0.35) at +0.40 eV."]}, "run_times": {"this_property": ["Our DFT code, r²SCAN single point with density of states, 2 runs (10 atoms, 392 k-points, 2,366-point k-mesh for the density of states): 60 s each on 16 vCPUs (Intel Xeon).", "Of these, the runs added for the analysis of the shells (methods run: r²SCAN) used 16 vCPU-minutes.", "Of these, the runs added for the analysis of the Fermi level (methods run: r²SCAN) used 16 vCPU-minutes.", "A calculation may also rest on runs that weren't added for it."]}}